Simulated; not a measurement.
{"formula": "ZnScInTe3", "space_group": "Pnma", "property": "Bader charges", "method": {"name": "r²SCAN+rVV10, with Bader's analysis of the density", "program": "our DFT code", "known_error": "In our tests on over 100 crystals, our DFT code's and VASP's mean charges of an element differed by 0.01 e in the median, and by about 0.3 e at most, in perchlorates, where our DFT code's match a calculation with all the electrons."}, "notes": ["A Bader charge is not an oxidation state: in a salt it's usually smaller, and in an alloy it also counts how the atoms share the space.", "Our own script averages the atoms' charges, and gives any maximum of the density on a bond between two like atoms of a non-metal or metalloid to those atoms.", "The values leave out spin–orbit coupling.", "The remaining notes are on the crystal's structure and ground state.", "Without spin–orbit coupling, a narrow gap in r²SCAN+rVV10 of a compound of Sb, Te, Hg or Tl can be too wide as well as too narrow."], "structure": {"cell": {"a": 11.029, "b": 4.194, "c": 14.915}, "sites": [["Zn", "4c", 0.2454, 0.25, 0.2149], ["Sc", "4c", 0.0069, 0.25, 0.749], ["In", "4c", 0.2588, 0.25, 0.5076], ["Te", "4c", 0.0475, 0.25, 0.1173], ["Te", "4c", 0.2562, 0.25, 0.8254], ["Te", "4c", 0.4406, 0.25, 0.1153]], "relaxed_in": "r²SCAN+rVV10", "starting_structure": "a calculated one from the Open Quantum Materials Database"}, "values": {"mean_charges_e": {"Zn": 0.49, "Sc": 1.69, "In": 0.6, "Te": -0.92}, "mean_basin_volumes_Å3": {"Zn": 15.2, "Sc": 12.0, "In": 28.1, "Te": 39.0}}, "ground_state": {"method": "r²SCAN+rVV10", "program": "our DFT code", "energy_above_hull_meV_per_atom": 40, "magnetic_order": "none"}, "run_times": {"this_property": ["Our DFT code, r²SCAN+rVV10 single point with Bader charges (24 atoms, 60 k-points): 38 s on 16 vCPUs (AMD EPYC)."]}}